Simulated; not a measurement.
{"formula": "BaLa8CoSi6O26", "space_group": "P1", "property": "Bader charges", "method": {"name": "r²SCAN+U (U = 2.3 eV on Co), with Bader's analysis of the density", "program": "our DFT code", "known_error": "In our tests on over 100 crystals, our DFT code's and VASP's mean charges of an element differed by 0.01 e in the median, and by about 0.3 e at most, in perchlorates, where our DFT code's match a calculation with all the electrons."}, "notes": ["Sites are numbered by element in the order of the structure's list, and are given only where an element's atoms differ by 0.05 e or more.", "A Bader charge is not an oxidation state: in a salt it's usually smaller, and in an alloy it also counts how the atoms share the space.", "Our own script averages the atoms' charges, and gives any maximum of the density on a bond between two like atoms of a non-metal or metalloid to those atoms.", "The remaining notes are on the crystal's structure and ground state.", "The crystal's structure is within 0.1 Å of space group P3.", "In our tests on oxides, the gap in r²SCAN with a U missed measured ones by 0.5 eV on average, and was about as often too wide as too narrow.", "r²SCAN+U can choose the wrong magnetic order, or give one to a crystal that really has none.", "With a U, an order of the d orbitals can distort a crystal far more than it really does."], "caution": "The crystal's structure or ground state is in some doubt; see the notes after the results.", "structure": {"cell": {"a": 7.164, "b": 9.669, "c": 9.671, "alpha": 60.03, "beta": 89.97, "gamma": 89.98}, "sites": [["Ba", "1a", 0, 0, 0], ["La", "1a", 0.0231, 0.3329, 0.3339], ["La", "1a", 0.2604, 0.4219, 0.8938], ["La", "1a", 0.2604, 0.894, 0.6843], ["La", "1a", 0.2607, 0.6846, 0.4229], ["La", "1a", 0.506, 0.9996, 0.0001], ["La", "1a", 0.7581, 0.4366, 0.6529], ["La", "1a", 0.7578, 0.9102, 0.437], ["La", "1a", 0.7588, 0.6532, 0.9095], ["Co", "1a", 0.5265, 0.3363, 0.3303], ["Si", "1a", 0.2756, 0.0722, 0.3], ["Si", "1a", 0.2762, 0.2994, 0.6275], ["Si", "1a", 0.2758, 0.6277, 0.0726], ["Si", "1a", 0.7442, 0.0463, 0.6822], ["Si", "1a", 0.7439, 0.2714, 0.0461], ["Si", "1a", 0.7449, 0.6824, 0.2717], ["O", "1a", 0.0749, 0.0462, 0.3934], ["O", "1a", 0.0753, 0.3929, 0.5604], ["O", "1a", 0.0754, 0.5597, 0.0469], ["O", "1a", 0.1955, 0.6664, 0.6675], ["O", "1a", 0.2687, 0.0044, 0.1769], ["O", "1a", 0.2691, 0.1765, 0.8183], ["O", "1a", 0.2686, 0.8186, 0.0037], ["O", "1a", 0.3194, 0.2101, 0.5264], ["O", "1a", 0.3191, 0.2623, 0.2106], ["O", "1a", 0.3193, 0.5276, 0.2628], ["O", "1a", 0.4224, 0.4396, 0.6027], ["O", "1a", 0.4216, 0.9562, 0.44], ["O", "1a", 0.4232, 0.6018, 0.9586], ["O", "1a", 0.573, 0.3237, 0.9186], ["O", "1a", 0.5734, 0.9185, 0.7573], ["O", "1a", 0.5736, 0.7572, 0.3241], ["O", "1a", 0.7345, 0.6666, 0.6665], ["O", "1a", 0.7358, 0.0774, 0.1485], ["O", "1a", 0.7359, 0.1481, 0.7745], ["O", "1a", 0.7364, 0.7737, 0.0777], ["O", "1a", 0.7369, 0.3562, 0.1551], ["O", "1a", 0.7377, 0.1552, 0.4888], ["O", "1a", 0.7388, 0.4886, 0.3572], ["O", "1a", 0.9315, 0.3314, 0.9325], ["O", "1a", 0.9323, 0.7368, 0.3311], ["O", "1a", 0.9316, 0.9324, 0.7362]], "relaxed_in": "r²SCAN+U (U = 2.3 eV on Co)", "starting_structure": "a calculated one from the Materials Project"}, "values": {"mean_charges_e": {"Ba": 1.6, "La": 2.22, "Co": 1.46, "Si": 3.3, "O": -1.56}, "charges_of_unlike_sites_e": {"O1": -1.58, "O2": -1.58, "O3": -1.58, "O4": -1.35, "O5": -1.59, "O6": -1.59, "O7": -1.59, "O8": -1.58, "O9": -1.58, "O10": -1.58, "O11": -1.56, "O12": -1.56, "O13": -1.56, "O14": -1.57, "O15": -1.57, "O16": -1.57, "O17": -1.35, "O18": -1.58, "O19": -1.58, "O20": -1.58, "O21": -1.58, "O22": -1.58, "O23": -1.58, "O24": -1.59, "O25": -1.59, "O26": -1.59}, "mean_basin_volumes_Å3": {"Ba": 21.4, "La": 18.4, "Co": 10.6, "Si": 2.8, "O": 14.8}}, "ground_state": {"method": "r²SCAN+U", "program": "our DFT code", "energy_above_hull_meV_per_atom": 9, "magnetic_order": "ferromagnetic", "kind_of_order_is_decided_in_this_method": false}, "notes_on_the_results": {"notes": ["The remaining notes are on the crystal's structure and ground state.", "The crystal's relaxation began in space group P3 with 42 atoms in the primitive cell, and didn't keep that symmetry.", "The magnetic order is undecided, since the lowest states are too close to rank with confidence. The spins lie 7.2 Å or more apart and hardly couple, so they would be paramagnetic at all but the lowest temperatures."]}, "run_times": {"this_property": ["Our DFT code, r²SCAN+U single point with Bader charges (42 atoms, 72 k-points, spin-polarised): 3.7 min on 16 vCPUs (AMD EPYC)."]}}